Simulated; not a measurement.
{"formula": "Ba6NiCu", "space_group": "P-31c", "property": "barrier to an atom's migration", "of": {"atom": "Ba", "mechanism": "interstitial", "path": "the easiest that leads in all three directions"}, "method": {"name": "r²SCAN in a supercell, on paths from nudged elastic bands in the learned potential PET-OMat", "program": "The DFT code, with UPET 0.3.1 and ASE 3.30 for the paths", "known_error": "For self-interstitials in our tests, plain r²SCAN was within 0.06 eV of the measured barrier in four pure metals, and 0.8 eV above it in platinum."}, "notes": ["The barrier is the least energy, above the lowest form of one isolated interstitial, at which the hops that were found join into one network in three directions. The energy to make the interstitial, its binding to other defects, and zero-point motion are left out.", "The supercell has 48 atoms and repeats every 13.6 Å, with the crystal's lattice held. The interstitial is neutral, since the crystal is a metal.", "The potential's own figures, the hops' lengths and the size corrections come from structures that the learned potential PET-OMat relaxed and DFT didn't. The potential was trained on PBE.", "Each energy has its own size correction, for the strain between the defect and its periodic copies, which the potential finds in a cell of 288 atoms.", "PET-OMat takes no spins as input, and learned mostly from parallel ones.", "The search follows a limited number of forms and hops, and can miss a lower path.", "Fixed settings of the search for hops, unless a run says otherwise: BFGS relaxes the defect's forms to 0.015 eV/Å or for 150 steps, whichever comes first. Each hop is first relaxed halfway along, in up to 5 of the roomiest ways past the atoms in between. Only hops that may bear on a barrier, and a few more, get a band, by one of those ways. Another way gets one only if its middle lies below that band's top, so a lower way can be missed. A band starts with 5 to 9 images between its ends, and has springs of 1 eV/Å² and the improved tangent. FIRE moves it to 0.3 eV/Å or for 25 steps, and then, with its top image climbing and looser limits for the others, to 0.04 eV/Å or for 80 steps. A band that passes a resting place is split there. A top image that hasn't settled is then moved on its own, by BFGS. A hop is given up if its ends relax to other places, if over 0.12 eV/Å is left on its top image, or if an atom jumps over 2.2 Å between images. In a larger cell BFGS relaxes each form and saddle to 0.01 eV/Å or for 110 steps, with a saddle kept from moving along its unstable mode, or along its band if none is found. It counts as lost there if its fastest atom's distance to one of its 4 nearest neighbours changes by over 0.3 Å. Any band still running 120 minutes into the search is stopped, and so is any relaxation at 180 minutes.", "Fixed settings of the denser bands in PET-OMat: up to 12 hops that still have no saddle, and may decide the easiest path or the barrier that was asked for, get such bands from two starts, and keep the lower. Those have 7 to 35 images between their ends, whatever number the run has set, and springs of 5 eV/Å². FIRE moves them whole for up to 250 steps, and only then do their top images climb, by BFGS. They are given up 220 minutes into the search, and in this potential the search's other two limits on time are 180 minutes longer than usual.", "Fixed settings of DFT's correction of a hop: it takes up to 10 quasi-Newton steps, which start from the potential's force constants and move no atom over 0.2 Å. They end once the next is predicted to change the energy by under 0.02 eV, or 0.06 after the last that is allowed, and that change is added. A saddle whose first forces reach 0.15 eV/Å (rms) is also tested by a step off it, if any step is left.", "The remaining notes are on the crystal's structure and ground state.", "r²SCAN can give a metal moments that are too large, or that the real one lacks, and can choose the wrong order."], "caution": "Some of these results are doubtful; see the notes after them.", "values": {"barrier_in_all_three_directions_eV": 0.11, "hops_calculated_in_DFT": [{"between": "form A and form B", "atoms_move_by_Å": [1.7, 0.79], "saddle_above_the_lowest_form_eV": 0.03}, {"between": "form A and form C", "atoms_move_by_Å": [1.7, 1.55], "saddle_above_the_lowest_form_eV": 0.05}, {"between": "form A and form A", "atoms_move_by_Å": [2.71, 1.79, 1.79], "saddle_above_the_lowest_form_eV": 0.06}, {"between": "form C and form D", "length_Å": 0.88, "direction": "along a", "saddle_above_the_lowest_form_eV": 0.06}, {"between": "form A and form B", "atoms_move_by_Å": [3.71, 2.38, 1.79], "saddle_above_the_lowest_form_eV": 0.06}, {"between": "form A and form B", "atoms_move_by_Å": [3.2, 2.38, 1.79], "saddle_above_the_lowest_form_eV": 0.11}, {"between": "form A and form B", "atoms_move_by_Å": [3.49, 2.38, 1.79], "saddle_above_the_lowest_form_eV": 0.12}, {"between": "form A and form A", "atoms_move_by_Å": [2.28, 1.79, 1.79], "saddle_above_the_lowest_form_eV": 0.12}], "energy_above_the_lowest_form_eV": {"form A": 0.0, "form B": 0.02, "form C": 0.05, "form D": 0.06}, "neighbours_of_the_atom_that_moves_farthest": {"at_the_limiting_saddle": "6 Ba at 3.50 to 4.04 Å and 2 Ni at 3.59 to 3.75 Å", "nearest_other_atom_there": "Cu at 3.93 Å"}, "size_correction_in_the_barrier_eV": -0.01, "by_the_learned_potential_alone": {"barrier_in_all_three_directions_eV": 0.13, "energies_along_the_limiting_hop_without_size_correction_eV": [0.0, 0.05, 0.14, 0.14, 0.1, 0.06, 0.02], "limiting_hop_bows_by_Å": 0.2}}, "structure": {"cell": {"a": 7.869, "c": 15.041}, "sites": [["Ba", "12i", 0.0054, 0.3252, 0.121], ["Ni", "2b", 0, 0, 0], ["Cu", "2c", "1/3", "2/3", 0.25]], "relaxed_in": "r²SCAN", "starting_structure": "a calculated one from the Alexandria database"}, "ground_state": {"method": "r²SCAN", "program": "dft", "energy_above_hull_meV_per_atom": 49, "magnetic_order": "ferromagnetic", "kind_of_order_is_decided_in_this_method": false}, "notes_on_the_results": {"notes": ["Those differ slightly, which adds to the error of any difference between the runs, and can by itself fail a check.", "As the potential relaxes it, without DFT, the interstitial can rest in several forms. Form A is a pair of Ba atoms 3.48 Å apart, in place of one on a site of Ba. Form B, which is 0.03 eV higher, is at (0.21, 0.10, 0.25), with 4 Ba at 3.57 to 3.85 Å, 2 Cu at 3.64 Å and 2 Ni at 3.63 to 3.90 Å. Form C, which is 0.07 eV higher, is at (0.50, 0.25, 0.25), with 4 Ba at 3.60 to 3.80 Å and 2 Cu at 3.70 to 3.75 Å. Form D, which is 0.09 eV higher, is at (0.62, 0.24, 0.25), with 6 Ba at 3.57 to 3.96 Å and 1 Cu at 3.57 Å.", "The supercell's net moment is 3.5 μB with the interstitial at rest, and 3.4 at the saddle. Each was started from one pattern of spins, and other states of the spins or orbitals, which weren't searched, could shift the barrier.", "On the potential's interstitial and saddle, r²SCAN found forces of 0.05 eV/Å (rms). Relaxing them in r²SCAN moved atoms by up to 0.12 Å. That took 1 step for the interstitial and 1 step for the saddle.", "Of 30 candidate hops, the potential has a finished band for 17. The search dropped 6 of the 30 beforehand, for lying over about 5 eV halfway or for sliding to another resting place. With no correction for the cell's size, it has the limiting hop's top at 0.14 eV. The lowest hops that this calculation left to the potential are one from form B to form C, of 2.01 Å along ⟨1 −1 0⟩, with its top at 0.07 eV; one from form A to form A, in which 3 atoms move together, by 3.79, 1.70 and 1.70 Å, at 0.10 eV; one from form B to form B, of 2.44 Å along a, at 0.10 eV. Those with no finished band include one from form B to form C, in which 2 atoms move, by 3.51 and 3.43 Å, whose roughly relaxed middle lies at 0.61 eV.", "The easiest path, which crosses the crystal in the ab plane, takes 0.06 eV, by a calculation that rests partly on structures which only the potential relaxed.", "In the supercell the potential has 0.09 eV for the saddle that limits its own easiest path, and on the same structures, with no atom moved, a second potential, MACE-MPA-0, has 0.10 eV."]}, "run_times": {"this_property": ["The learned potential PET-OMat, relaxations and nudged elastic bands for an interstitial's hops, then single points of the smaller cell in MACE-MPA-0 (49 atoms, at least 17 paths, minima and saddles relaxed again with 289 atoms): 4.4 min on 16 vCPUs (Intel Xeon).", "The learned potential PET-OMat, finite-difference Hessian to precondition DFT's steps, 12 runs (49 atoms): 19 to 32 s each on 4 vCPUs, summing to 5.0 min.", "r²SCAN single point, 16 runs (49 atoms, 3×3×3 k-mesh, spin-polarised): 11 to 35 min each on 16 vCPUs, summing to 5.4 h.", "r²SCAN single point, with its SCF unconverged, 8 runs (49 atoms, 3×3×3 k-mesh, spin-polarised): 86 min to 3.1 h each on 16 vCPUs, summing to 14 h.", "r²SCAN single point, 8 runs (49 atoms, 3×3×3 k-mesh, spin-polarised): 2.5 to 4.6 h each on 32 vCPUs (Intel Xeon), summing to 25 h.", "Together these used 1120 vCPU-hours."]}}